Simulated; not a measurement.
{"formula": "BaVO3", "space_group": "Pm-3m", "property": "electron–phonon coupling and superconductivity", "method": {"name": "An attempt at harmonic phonons and their coupling to the electrons by linear response in r²SCAN, without spin–orbit coupling, and then at the isotropic Eliashberg equations, with an assumed μ* of 0.13, the conventional value (arXiv:cond-mat/9604124), which we take at the phonons' root mean square energy", "program": "dft", "known_error": "In our tests on 39 superconductors it gave 0.3 to 5.5 times the measured transition temperature, and typically 1.3 times, on 20 its λ was typically 1.5 times the value inferred from experiment, and a few metals that hardly superconduct, or don't, got transitions of up to 12 K."}, "notes": ["The remaining notes are on the crystal's structure and ground state.", "A real form can lie above another if it is made at high pressure or temperature. DFT can also misrank two forms, as r²SCAN puts rutile above anatase, and hcp Co above bcc.", "Without a U, r²SCAN can turn an insulating oxide or halide with moments into a metal.", "r²SCAN can give a metal moments that are too large, or that the real one lacks, and can choose the wrong order."], "caution": "Some of these results are doubtful; see the notes after them.", "structure": {"cell": {"a": 3.935}, "sites": [["Ba", "1a", 0, 0, 0], ["V", "1b", 0.5, 0.5, 0.5], ["O", "3c", 0, 0.5, 0.5]], "relaxed_in": "r²SCAN", "starting_structure": "a calculated one from the Materials Project"}, "values": {"electron_phonon_coupling_lambda": null, "superconducting_temperature_K": null}, "ground_state": {"method": "r²SCAN", "program": "dft", "energy_above_hull_meV_per_atom": 78, "magnetic_order": "ferromagnetic"}, "notes_on_the_results": {"notes": ["No value is given. The ground state has moments, which a run in PBEsol didn't keep, and this calculation is of the crystal without them.", "The run's numbers follow all the same. They may be far off.", "The DFT code relaxed the crystal again in r²SCAN, where its volume is 0.9% smaller. Linear response gave its harmonic phonons and their coupling to the electrons, on a mesh that stands for a supercell 12 Å wide. The electrons' smearing of 0.4 eV, with which the phonons were calculated, can hide a weak charge-density wave. For the sums over the Fermi surface, the phonons and their coupling were interpolated onto a much denser mesh.", "Coupling: λ = 0.32, with 0.35 states per eV per atom at r²SCAN's Fermi level. The phonons that couple have a logarithmic mean of 32.5 meV and a root mean square of 38.1 meV, so λ⟨ω²⟩ = 465 meV². That product goes inversely as the mass of the atoms that move, so it weighs light atoms most, and compares the strength of scattering only between crystals of like masses. The highest phonon is 78.4 meV.", "Phonons under 35.6 meV give half of λ. By wavevector, the 35% of the zone that couples most strongly gives half. The three lowest of the 15 branches give 15%. By the atoms that move, Ba gives 0.05, V gives 0.08 and O gives 0.18.", "Transition: the isotropic Eliashberg equations give none down to 0.1 K with an assumed repulsion of μ* = 0.13, and 0.30 K with 0.10.", "The coupling makes the electrons 1 + λ = 1.32 times as heavy, and with that their heat capacity over the temperature is γ = 5.46 mJ/(mol K²) per formula unit. The bands alone give a plasma energy of E = 4.0 eV and a Fermi speed of v = 0.46 × 10⁶ m/s, in the mean over directions. With no isotropic transition, no gap, penetration depth or coherence length is given.", "With an eighth of the points on the mesh for the Fermi surface, λ comes out 1% lower. The full mesh's density of states is within 3% of the converged one. The phonons' own mesh wasn't refined. The phonons were calculated directly at none of the wavevectors that would double the primitive cell, so an instability there could be missed.", "The remaining notes are on the crystal's structure and ground state.", "Another structure of this formula, one built by analogy with a form of BaMnO₃, in space group R-3m, lies 20 meV per atom below the crystal.", "The V ions lie on a symmetry axis and, by a rough count from the net moment, may have their d level partly filled, and no run started from a Jahn–Teller distortion that alternates from ion to ion. So r²SCAN could have missed a gap that needs such a distortion, or an order of the orbitals or charges."]}, "run_times": {"this_property": ["r²SCAN single point, 2 runs (5 atoms): 6 s (128 k-points) and 8 s (1,458 k-points) on 4 vCPUs (AMD EPYC).", "r²SCAN relaxation (5 atoms, 686 k-points, 5 steps): 9 s on 4 vCPUs (AMD EPYC).", "r²SCAN DFPT electron–phonon coupling with its ground state, Boltzmann resistivity and Eliashberg equations (5 atoms, 9×9×9 k-mesh, 3×3×3 q-mesh, 26×26×26 fine k- and q-mesh): 11 min on 16 vCPUs (AMD EPYC).", "Together these used 3.0 vCPU-hours."]}}